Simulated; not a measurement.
{"material": "amorphous SiO₂/largely crystalline HfO₂ with an oxide layer of 75% Ge and 25% Sc", "family": "dipole layers between amorphous silica and largely crystalline hafnia", "design": {"dopant": "Ge", "codopant": "Sc", "share": 25}, "added_cations_1e14_per_cm2": {"Ge": 5.44, "Sc": 1.81}, "method": "Learned potentials made this structure. NEP89 quenched the two films, and PET-MAD relaxed them, and then, with every mass set to 25 u, melted the middle of the stack at 5000 K, held it at 3200 K for 4.5 ps, cooled it to 1400 K in 9 ps and then to 100 K, and relaxed it. r²SCAN at 500 eV (PAW, Γ point, dipole correction) then relaxed it for up to 12 steps, towards 0.12 eV/Å. Atoms tagged 0 stayed where the potentials put them, and those tagged 2 moved as one body. The undoped stacks' and crystalline oxides' values were calculated beforehand in the DFT code, with the same PAW files. A threshold shift is the vacuum step of a blank, which is the same stack with a layer of HfO₂, less this stack's.", "check_against_measurements": "This method missed its check: for six elements, differences between mean shifts were 0.32 V off, where 0.25 was allowed and predicting no change gives 0.44. That supports a large change's direction, and not its size. The other quantities are unchecked. No measured shift was compared for Ge. Measured with Sc alone, in other stacks: −0.05 V for a whole film of its oxide, with fixed charge taken out (Adachi et al., ECS Transactions 11(4), 157, 2007).", "limits": "There is no silicon channel, gate metal or fixed charge, and the layer was put at the interface by hand. The potentials have no explicit long-range electrostatics. PET-MAD's energies favour large dipoles more than r²SCAN's do, so it probably exaggerates differences between layers. The slab's free faces can set its gap. The melt's height is fixed by an assumed volume for each oxide, which the added thickness mostly repeats.", "note": "This is one small glass. Its step scatters from glass to glass by 0.6 to 1.2 V, depending on the layer, so only the mean of many is a prediction. A state's shares are as the DFT code divides it among the atoms, and another division would give other shares.", "zero_of_the_shifts": "The blank only adds HfO₂ to HfO₂, which should shift nothing, yet its vacuum step lies 0.26 ± 0.05 V from that of the stack with no layer, for an unknown cause. So the zero of these shifts is unsure by about that much, and those from the blank were mostly more negative than the measured ones. This layer's mean shift is negative from the blank and positive from the stack with no layer, so the calculation doesn't show which way it moves a threshold.", "threshold_shift_of_all_cells_V": {"mean": -0.176, "standard_error": 0.079, "cells": 125, "mean_from_the_stack_with_no_layer": 0.093}, "r2SCAN": {"vacuum_step_hafnia_less_silica_eV": -1.821, "slab_gap_eV": 4.132, "highest_filled_state_shares": {"Si": 0.0, "O": 0.95, "Hf": 0.03, "Sc": 0.0, "Ge": 0.01}, "lowest_empty_state_shares": {"Si": 0.0, "O": 0.42, "Hf": 0.52, "Sc": 0.01, "Ge": 0.05}, "threshold_shift_V": 0.194, "largest_force_left_eV_per_angstrom": 0.098, "dopants": {"Ge": {"effective_coordination_number": 4.39, "oxygen_bond_angstrom": 1.791, "share_of_its_oxygens_on_Si": 0.26, "share_of_its_oxygens_on_Hf": 0.61}, "Sc": {"effective_coordination_number": 5.26, "oxygen_bond_angstrom": 2.084, "share_of_its_oxygens_on_Si": 0.09, "share_of_its_oxygens_on_Hf": 0.82}}, "Si_O_Si_bridges": 43, "oxygens_on_one_Si": 10, "O_O_bonds": 0}, "structure_from_the_learned_potentials": {"cell_angstrom": [10.5, 10.5, 29.0], "elements": "Si Si O O Si O O Si O Si Si Si O O O O Si Si O O O O Si O O O O O Si O Si O O O O O Si O Si O Si O O O O O O O O O Si O Si Si Si Si O Si O O O O O Si Si O O O O O O Si O O O O O O Hf O O O O O Hf O O Hf O Hf O O Hf O O O Hf Hf O Hf Hf O O Hf O O O O Hf Hf O Hf Hf Hf O O O O Hf O O O O O O O Hf O Hf Hf O O Hf O O O O Hf Hf Hf O Hf O O O O Sc O O Ge O O O O O O Ge O Ge O Ge Ge O O O Ge Sc", "tags": "10011110111001011101001010100101101010011100011111101000111000010011101011221221211222222111112112122221121222212121111222111111212221212121112211111111111111111111111", "positions_angstrom": [[9.549, 4.21, 12.809], [10.06, 7.42, 6.261], [2.42, 7.739, 7.4], [3.41, 7.865, 9.669], [10.029, 8.607, 14.449], [0.89, 3.419, 9.62], [5.814, 6.069, 9.243], [6.4, 3.985, 6.808], [5.514, 9.936, 10.479], [2.88, 1.363, 11.761], [7.981, 1.766, 12.011], [7.18, 6.887, 5.955], [9.618, 8.591, 7.313], [5.186, 1.277, 15.302], [2.889, 2.609, 8.324], [8.699, 8.216, 11.319], [1.54, 4.022, 11.024], [7.184, 5.138, 9.383], [6.654, 5.325, 5.865], [0.544, 4.187, 12.27], [2.307, 5.9, 5.604], [6.117, 7.909, 5.224], [5.151, 5.288, 10.542], [0.992, 3.598, 6.798], [4.114, 4.182, 9.968], [8.722, 7.001, 5.395], [0.144, 8.992, 12.984], [6.251, 1.048, 8.372], [8.091, 9.01, 7.678], [6.392, 3.834, 15.213], [3.432, 8.661, 8.25], [1.918, 0.252, 12.499], [2.574, 2.953, 11.797], [0.709, 1.144, 8.245], [6.522, 4.39, 10.752], [4.889, 4.062, 7.377], [8.206, 6.669, 11.555], [2.571, 5.163, 8.078], [4.986, 8.916, 5.849], [2.089, 7.971, 11.837], [1.667, 0.224, 9.261], [0.865, 9.729, 10.303], [0.806, 8.001, 5.357], [0.138, 6.085, 7.022], [6.625, 2.439, 6.227], [4.377, 0.946, 12.256], [7.348, 1.316, 10.604], [9.044, 5.732, 12.571], [1.982, 5.587, 10.724], [8.372, 6.017, 10.037], [2.887, 6.928, 10.908], [2.778, 10.134, 8.243], [1.279, 9.378, 11.886], [1.266, 2.675, 8.133], [3.678, 4.028, 8.444], [6.469, 0.862, 6.747], [4.291, 6.272, 11.502], [5.145, 10.018, 12.08], [8.477, 10.085, 18.036], [7.447, 4.266, 8.007], [7.717, 10.283, 6.691], [4.834, 8.659, 7.456], [3.55, 8.438, 5.163], [6.7, 0.195, 9.657], [1.484, 5.181, 6.852], [7.299, 7.582, 7.441], [2.669, 1.025, 10.216], [7.766, 9.569, 9.159], [8.945, 0.504, 12.439], [5.354, 0.035, 5.822], [4.367, 8.806, 12.809], [2.321, 7.546, 5.785], [5.064, 7.653, 19.348], [0.647, 9.525, 17.568], [3.742, 4.407, 23.786], [6.187, 7.902, 23.834], [10.366, 0.634, 19.695], [6.507, 6.15, 22.022], [7.624, 0.902, 22.302], [5.27, 2.456, 17.822], [3.786, 6.146, 21.826], [8.462, 8.379, 14.008], [2.635, 4.424, 20.184], [9.041, 9.649, 21.825], [7.624, 4.401, 22.308], [8.995, 7.902, 23.782], [3.741, 0.902, 23.777], [2.375, 7.899, 22.303], [6.182, 0.897, 23.827], [3.985, 6.027, 19.743], [2.624, 0.988, 20.133], [0.133, 6.216, 18.414], [1.44, 7.924, 18.652], [8.065, 4.292, 20.102], [8.988, 0.904, 23.778], [10.29, 8.3, 19.79], [5.638, 7.558, 13.741], [10.289, 6.149, 23.411], [2.614, 7.752, 20.26], [2.376, 4.401, 22.308], [5.04, 9.648, 23.405], [6.506, 2.652, 22.019], [1.261, 9.65, 22.024], [1.713, 0.761, 18.289], [4.632, 5.954, 14.335], [6.186, 4.397, 23.837], [3.661, 3.711, 15.864], [9.034, 2.655, 21.825], [5.038, 6.148, 23.413], [2.372, 0.902, 22.306], [3.785, 2.658, 21.827], [8.878, 6.582, 19.556], [7.627, 7.899, 22.307], [4.358, 9.529, 19.692], [1.256, 6.149, 22.016], [0.446, 4.359, 16.537], [6.756, 6.818, 12.263], [2.681, 6.226, 18.163], [9.235, 2.447, 19.785], [8.993, 4.407, 23.783], [3.788, 9.647, 21.821], [1.255, 2.65, 22.016], [2.597, 2.744, 18.232], [7.892, 8.274, 20.162], [2.844, 9.494, 18.455], [10.445, 1.535, 17.101], [9.3, 3.106, 16.224], [5.193, 0.91, 19.863], [10.288, 9.649, 23.412], [1.514, 4.478, 18.212], [0.937, 7.898, 23.833], [0.931, 0.902, 23.835], [5.037, 2.65, 23.412], [5.165, 4.326, 19.693], [0.936, 4.398, 23.834], [7.88, 0.708, 20.206], [3.744, 7.9, 23.776], [6.465, 7.689, 17.577], [10.286, 2.65, 23.41], [6.787, 4.274, 18.351], [7.032, 6.163, 18.953], [3.991, 2.602, 19.725], [6.511, 9.648, 22.014], [9.034, 6.152, 21.825], [8.504, 7.435, 17.514], [8.335, 4.706, 16.968], [9.723, 6.15, 16.516], [6.578, 9.721, 12.858], [8.001, 1.603, 15.662], [9.763, 10.392, 16.889], [5.803, 9.593, 18.098], [0.12, 7.389, 15.27], [5.499, 5.575, 17.138], [9.948, 10.037, 15.225], [2.891, 0.881, 16.636], [8.81, 3.119, 11.855], [4.091, 2.086, 16.439], [6.788, 2.016, 13.067], [6.602, 2.135, 14.772], [0.164, 3.595, 19.296], [8.305, 9.384, 12.56], [9.125, 9.746, 19.905], [6.123, 7.891, 15.645], [9.392, 3.792, 14.361], [7.976, 2.509, 18.196], [4.992, 4.849, 15.596], [6.678, 0.832, 18.437]]}, "structure_after_r2SCAN": {"cell_angstrom": [10.5, 10.5, 29.0], "elements": "Si Si O O Si O O Si O Si Si Si O O O O Si Si O O O O Si O O O O O Si O Si O O O O O Si O Si O Si O O O O O O O O O Si O Si Si Si Si O Si O O O O O Si Si O O O O O O Si O O O O O O Hf O O O O O Hf O O Hf O Hf O O Hf O O O Hf Hf O Hf Hf O O Hf O O O O Hf Hf O Hf Hf Hf O O O O Hf O O O O O O O Hf O Hf Hf O O Hf O O O O Hf Hf Hf O Hf O O O O Sc O O Ge O O O O O O Ge O Ge O Ge Ge O O O Ge Sc", "tags": "10011110111001011101001010100101101010011100011111101000111000010011101011221221211222222111112112122221121222212121111222111111212221212121112211111111111111111111111", "positions_angstrom": [[9.622, 4.28, 12.708], [10.06, 7.42, 6.261], [2.42, 7.739, 7.4], [3.432, 7.891, 9.673], [10.086, 8.777, 14.364], [0.927, 3.451, 9.62], [5.828, 6.083, 9.207], [6.4, 3.985, 6.808], [5.516, 9.961, 10.438], [3.006, 1.442, 11.728], [8.091, 1.87, 11.936], [7.18, 6.887, 5.955], [9.618, 8.591, 7.313], [5.196, 1.938, 15.136], [2.889, 2.609, 8.324], [8.899, 8.245, 11.187], [1.614, 4.081, 10.999], [7.199, 5.162, 9.37], [6.654, 5.325, 5.865], [0.639, 4.245, 12.257], [2.307, 5.9, 5.604], [6.117, 7.909, 5.224], [5.168, 5.316, 10.516], [0.992, 3.598, 6.798], [4.13, 4.2, 9.957], [8.722, 7.001, 5.395], [0.188, 9.162, 12.894], [6.251, 1.048, 8.372], [8.091, 9.01, 7.678], [6.538, 4.357, 14.962], [3.432, 8.661, 8.25], [2.093, 0.309, 12.505], [2.658, 3.019, 11.766], [0.709, 1.144, 8.245], [6.545, 4.44, 10.751], [4.889, 4.062, 7.377], [8.291, 6.746, 11.478], [2.571, 5.163, 8.078], [4.986, 8.916, 5.849], [2.23, 8.055, 11.898], [1.707, 0.262, 9.262], [0.941, 9.774, 10.324], [0.806, 8.001, 5.357], [0.138, 6.085, 7.022], [6.625, 2.439, 6.227], [4.532, 1.089, 12.179], [7.335, 1.359, 10.607], [9.121, 5.803, 12.504], [2.019, 5.658, 10.714], [8.402, 6.046, 9.977], [2.954, 6.974, 10.935], [2.778, 10.134, 8.243], [1.424, 9.461, 11.878], [1.266, 2.675, 8.133], [3.678, 4.028, 8.444], [6.469, 0.862, 6.747], [4.347, 6.295, 11.497], [5.288, 10.149, 12.052], [8.894, 10.374, 17.984], [7.447, 4.266, 8.007], [7.717, 10.283, 6.691], [4.834, 8.659, 7.456], [3.55, 8.438, 5.163], [6.719, 0.22, 9.651], [1.484, 5.181, 6.852], [7.299, 7.582, 7.441], [2.726, 1.062, 10.203], [7.794, 9.596, 9.16], [9.144, 0.641, 12.243], [5.354, 0.035, 5.822], [4.612, 8.997, 12.942], [2.321, 7.546, 5.785], [5.538, 8.105, 19.322], [1.125, 9.814, 17.398], [4.29, 4.82, 23.703], [6.735, 8.315, 23.75], [10.85, 0.954, 19.559], [7.055, 6.563, 21.938], [8.172, 1.315, 22.218], [5.707, 2.898, 17.709], [4.334, 6.56, 21.742], [8.54, 8.529, 13.855], [3.132, 4.842, 20.052], [9.589, 10.062, 21.741], [8.172, 4.814, 22.224], [9.543, 8.315, 23.699], [4.289, 1.316, 23.693], [2.923, 8.312, 22.22], [6.73, 1.31, 23.743], [4.478, 6.428, 19.614], [3.15, 1.391, 20.065], [0.633, 6.467, 18.374], [1.921, 8.268, 18.564], [8.725, 4.747, 19.995], [9.536, 1.317, 23.695], [10.78, 8.657, 19.694], [6.096, 7.945, 13.815], [10.837, 6.563, 23.327], [3.092, 8.096, 20.168], [2.924, 4.814, 22.224], [5.588, 10.061, 23.322], [7.054, 3.065, 21.936], [1.809, 10.064, 21.94], [2.1, 1.14, 18.251], [4.875, 6.537, 14.482], [6.734, 4.81, 23.754], [3.852, 4.336, 16.094], [9.582, 3.068, 21.742], [5.586, 6.561, 23.33], [2.92, 1.315, 22.222], [4.333, 3.071, 21.744], [9.392, 6.934, 19.504], [8.175, 8.312, 22.224], [4.833, 10.006, 19.601], [1.804, 6.562, 21.933], [0.758, 4.627, 16.432], [6.876, 6.996, 12.213], [3.16, 6.622, 18.025], [9.762, 2.835, 19.711], [9.541, 4.82, 23.7], [4.336, 10.06, 21.738], [1.803, 3.063, 21.933], [3.166, 3.076, 18.14], [8.376, 8.665, 20.086], [3.254, 9.915, 18.434], [10.75, 1.763, 16.902], [9.578, 3.341, 16.161], [5.738, 1.358, 19.763], [10.836, 10.062, 23.329], [2.041, 4.823, 17.959], [1.485, 8.311, 23.75], [1.479, 1.315, 23.751], [5.585, 3.063, 23.329], [5.693, 4.717, 19.705], [1.484, 4.811, 23.75], [8.412, 1.121, 20.118], [4.292, 8.314, 23.692], [6.984, 8.148, 17.635], [10.834, 3.064, 23.327], [7.251, 4.701, 18.307], [7.506, 6.556, 18.949], [4.525, 3.009, 19.66], [7.059, 10.062, 21.93], [9.582, 6.565, 21.741], [9.032, 7.754, 17.52], [8.636, 5.041, 16.776], [10.104, 6.4, 16.488], [6.817, 9.898, 12.664], [7.961, 2.047, 15.866], [10.178, 10.589, 16.806], [6.221, 10.046, 18.016], [0.294, 7.59, 15.112], [5.889, 5.975, 17.21], [9.958, 10.183, 15.163], [3.1, 1.32, 16.514], [8.894, 3.232, 11.696], [4.274, 2.602, 16.486], [7.051, 2.13, 13.131], [6.737, 2.618, 14.746], [0.826, 3.67, 19.024], [8.548, 9.505, 12.336], [9.587, 10.114, 19.818], [6.623, 8.257, 15.739], [9.485, 3.803, 14.249], [8.468, 2.942, 18.183], [5.254, 5.358, 15.657], [7.154, 1.281, 18.226]]}, "run_times": ["melt and quench of 2 cells with the learned potential PET-MAD, 64 runs (167 atoms): 2,068 to 11,118 s each on 4 vCPUs (AMD EPYC, Intel Xeon).", "r²SCAN relaxation, 128 runs (167 atoms): 99 to 1,210 s each on 16 vCPUs (AMD EPYC, Intel Xeon).", "HSE06 single point, 4 runs (167 atoms): 429 to 736 s each on 16 vCPUs (AMD EPYC)."]}